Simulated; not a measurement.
{"formula": "C7H4ClFO", "space_group": "P2_1/c", "property": "Bader charges", "method": {"name": "r²SCAN+rVV10, with Bader's analysis of the density", "program": "our DFT code", "known_error": "In our tests on over 100 crystals, our DFT code's and VASP's mean charges of an element differed by 0.01 e in the median, and by about 0.3 e at most, in perchlorates, where our DFT code's match a calculation with all the electrons."}, "notes": ["Sites are numbered by element in the order of the structure's list, and are given only where an element's atoms differ by 0.05 e or more.", "A Bader charge is not an oxidation state: in a salt it's usually smaller, and in an alloy it also counts how the atoms share the space.", "Our own script averages the atoms' charges, and gives any maximum of the density on a bond between two like atoms of a non-metal or metalloid to those atoms.", "The remaining notes are on the crystal's structure and ground state.", "In a crystal of molecules, the gap in r²SCAN+rVV10 was typically 35 to 45% narrower than by G₀W₀ in our tests."], "structure": {"cell": {"a": 9.507, "b": 9.037, "c": 7.337, "beta": 95.43}, "sites": [["C", "4e", 0.0839, 0.2359, 0.3754], ["C", "4e", 0.1426, 0.1277, 0.9227], ["C", "4e", 0.1614, 0.1105, 0.4268], ["C", "4e", 0.275, 0.1193, 0.023], ["C", "4e", 0.2926, 0.1142, 0.5265], ["C", "4e", 0.3426, 0.5202, 0.5815], ["C", "4e", 0.349, 0.249, 0.0759], ["H", "4e", 0.0186, 0.7262, 0.2014], ["H", "4e", 0.0856, 0.0278, 0.8818], ["H", "4e", 0.3485, 0.0126, 0.5641], ["H", "4e", 0.4507, 0.2419, 0.1551], ["O", "4e", 0.4435, 0.5356, 0.6895], ["Cl", "4e", 0.2626, 0.6844, 0.4742], ["F", "4e", 0.107, 0.5222, 0.8746]], "relaxed_in": "r²SCAN+rVV10", "starting_structure": "a measured one from the Crystallography Open Database"}, "values": {"mean_charges_e": {"C": 0.24, "H": 0.11, "O": -1.18, "Cl": -0.27, "F": -0.69}, "charges_of_unlike_sites_e": {"C1": 0.03, "C2": -0.01, "C3": 0.46, "C4": 0.01, "C5": 0.03, "C6": 1.17, "C7": 0.0}, "mean_basin_volumes_Å3": {"C": 9.6, "H": 6.2, "O": 17.6, "Cl": 31.0, "F": 15.1}}, "ground_state": {"method": "r²SCAN+rVV10", "program": "our DFT code", "energy_above_hull_meV_per_atom": 266, "magnetic_order": "none"}, "notes_on_the_results": {"notes": ["The remaining notes are on the crystal's structure and ground state.", "Its volume ends 5% smaller than in the measured structure from which it began. The calculation leaves out thermal and zero-point expansion."]}, "run_times": {"this_property": ["Our DFT code, r²SCAN+rVV10 single point with Bader charges (56 atoms, 60 k-points): 26 s on 16 vCPUs (AMD EPYC)."]}}